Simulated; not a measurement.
{"reaction": "[B(C₂H₃O₂)(OH)₂] + C₂H₄O₂ ⇌ [B(C₂H₃O₂)₂(OH)(H₂O)]", "what": "Exchange of hydroxide, oxide or water for C₂H₄O₂, to give B(III) with 2 × acetate, at a net charge of 0", "ligand": {"name": "acetate", "as_a_neutral_molecule": "C₂H₄O₂", "SMILES_without_its_movable_protons,_and_with_its_donors_numbered": "[O-:1]C(C)=[O:2]"}, "about": "An equilibrium in water at 25 °C and infinite dilution, of the sort that decides what wet etches, cleans and polishes dissolve and keep in solution. A complex here has one central atom, and is given in its lowest form found, with whatever number of bound waters that has. Ions and ligands are crossed to fill series, so many of these species would really precipitate, polymerise or react further, or form too slowly to be seen, and none of that is considered.", "series": ["Exchange of hydroxide, oxide or water for C₂H₄O₂, to give M(III) with 2 × acetate, at a net charge of 0", "Exchange of hydroxide, oxide or water for L, with a charge of 0, to give B(III) with 2 × L, at a net charge of 0", "Exchange of hydroxide, oxide or water for C₂H₄O₂, to give B(III) with n × acetate, at a net charge of 0", "Exchange of hydroxide, oxide or water for C₂H₄O₂, to give B(III) with 2 × acetate, at a net charge of q"], "method": {"solvent": "There are two models of the water, both inside a continuum. The fuller one gives each solute 12 explicit outer waters, beyond any that are bound to its centre. The other has no outer waters. The continuum has no hydrogen bonds, and hydrates small or highly charged ions too weakly, so without outer waters a reaction that neutralises charge is often too favourable by many powers of ten.", "structures": "The learned potential OrbMol-v2, with a cheap continuum and corrections from DFT, searched the number of bound waters, the donors, the protons' places, the shape and the conformation. The lowest forms were then relaxed in B3LYP-D4 by PySCF, in C-PCM water with SMD's radii, with def2-SVP on H to F, def2-TZVP on heavier atoms (less the main groups' f functions), and diffuse functions on N, chalcogens and halogens. They were ranked by their free energy in ωB97M-V, the main method, less 8 kJ/mol for each bound water, which is our estimate of its gain from outer waters. The lowest was given outer waters, as were any close second and any likely form with one or two more bound waters, which may last only among outer ones. The lowest of those was then taken, by that method and the potential's vibrations, or by DFT's own where those were in doubt. It's used in every method. The model with no outer waters uses the form from which that cluster was begun, which needn't be its own lowest. Except under its clusters, a species is described below as it is with no outer waters.", "outer_waters": "The learned potential searched about 250 arrangements of the outer waters on that form, and B3LYP-D4 relaxed the whole of the likeliest cluster in which the solute keeps its protons and ligands. Its vibrations are from one-sided differences of DFT's forces, less the potential's estimate of their anharmonic error. A solute X has the chemical potential of X(H₂O)₁₂, less that of (H₂O)₁₂ at a twelfth of the liquid's concentration. One minimum so stands for the liquid's many arrangements. Bound waters may come off as it relaxes, which leaves more than 12 outer ones, and those further ones are subtracted at water's own chemical potential. The solute's conformation isn't searched again among the waters, so it may keep an inner hydrogen bond that they would really open. A free ligand, or an ion with only water's ligands, usually has the mean of two or three independent searches. Any CCSD(T) value with outer waters is ωB97M-V's, plus what CCSD(T) changes in the reaction without them, in which each proton is for this counted as H₃O⁺ less H₂O. There is none if a species has another form among the waters.", "free_energies": "All methods share the terms for nuclear motion: a rigid rotor with B3LYP-D4's unscaled harmonic vibrations, from differences of its forces, with Grimme's free-rotor entropy for modes under about 100 cm⁻¹. Small imaginary wavenumbers, which waters' nearly free turns often give, count as real. The terms include the spin's multiplicity and the symmetry number, which for a complex and its clusters is that of its donors on the nearest ideal polyhedron, halved if it's chiral and its ligand isn't. A linear complex has the whole molecule's, if that is larger. Other forms, conformers and orbital degeneracy aren't counted. Solutes are at 1 mol/L, and water is the pure liquid.", "energies": "Final energies are single points by PySCF, in the def2-TZVPD basis with density fitting, in SMD's continuum of water at 25 °C, with SMD18's radii for Br and I and at least 2 Å for each metal. Elements past Kr have def2's scalar-relativistic core potentials, and there is no other relativity, no spin–orbit coupling and no counterpoise correction. The second continuum is C-PCM, with 1.2 times the van der Waals radii (1.32 Å for H, and at least 2.4 Å for metals) and no surface tensions. The values in a vacuum are on the same structures. There most ions with two or more negative charges don't bind their last electrons, which only the basis holds in. CCSD(T) is a composite estimate of its basis limit in a vacuum, with ωB97M-V's solvation energy added: Hartree–Fock in quadruple zeta, MP2's correlation extrapolated from triple and quadruple zeta (both by PySCF), and Psi4's DLPNO-CCSD(T) less its local MP2 in triple zeta, with its normal cut-offs, but for a tight one on pairs and looser ones on triples. The bases are jun-cc-pV(n+d)Z for H, B to F and Al to Cl, cc-pwCVnZ for the d block, and aug-cc-pwCVnZ less its highest diffuse shell for the heavier p block, with core potentials from Cu on. The d block's outer cores and the heavier p block's d shells are correlated, and other cores are frozen. On 14 small reactions of ours, the local approximation was 0.014 eV (0.6% of their mean size) from canonical CCSD(T) on average, and at most 0.04 eV (3%), and bound every complex a little too weakly.", "water": "With outer waters, a water molecule's chemical potential is the step from (H₂O)₁₂ to (H₂O)₁₃, by the means of about 16 searches of each. Without them, it's that of one molecule in the continuum, at 55.34 mol/L.", "properties": "Charges, spins and Wiberg's bond orders are of ωB97M-V's orbitals in SMD, in intrinsic atomic orbitals that are built on the free atoms' Hartree–Fock orbitals. The frontier levels are that calculation's too, where the lowest empty one is often a diffuse state, and the dipole is about the centre of mass.", "tests": "Of 464 species that were searched again with twice the starts, 13 came out over 14 kJ/mol lower with outer waters, which is 2.5 powers of ten in a constant, and 13 as much higher. The largest fall was 25 kJ/mol. Of 925 searches of outer waters on ions that had several, 1 ended over 25 kJ/mol above their middle one, or the lower of two. Such a stray is left out, but wouldn't be noticed in a complex with a ligand, which nearly always has only one. In 189 reactions with no outer waters, ωB97M-V/def2-QZVPPD was 2.9 kJ/mol from the main method on average (4.2% of their free energies' mean size). In 189 reactions with no outer waters, ωB97M-V by Psi4 was 0.9 kJ/mol from the main method on average (1.3% of their free energies' mean size).", "runs": "The runs below include those on rival forms, whose warnings needn't apply to the forms that are used."}, "results": [{"model": "with 12 outer waters", "equation": "[B(C₂H₃O₂)(OH)₂] + C₂H₄O₂ ⇌ [B(C₂H₃O₂)₂(OH)(H₂O)]", "known_error": "We found too few measured constants of this sort to check it. As a rough guide, this is the check of our binding constants. Against 553 binding constants that were measured, or follow from measured constants, ωB97M-V's values with 12 outer waters were 2.5 powers of ten off on average (50% of their mean size), with a mean error of +1.8.", "scatter": "Independent searches of one solute's outer waters scatter by about 6 kJ/mol, which here is a standard deviation of about 1.5 in the value.", "log₁₀ K of exchange": {"ωB97M-V": 0.7, "PBE0-D3(BJ)": 0.5, "r²SCAN-D4": 0.4, "CCSD(T)": 0.0}, "agreement": "The 4 methods agree in sign, and span 0.7. They share the structures and the model of the water, whose errors aren't in that spread."}, {"model": "with no outer waters", "equation": "[B(C₂H₃O₂)(OH)₂] + C₂H₄O₂ ⇌ [B(C₂H₃O₂)₂(OH)(H₂O)]", "known_error": "We found too few measured constants of this sort to check it. As a rough guide, this is the check of our binding constants. Against 553 binding constants that were measured, or follow from measured constants, ωB97M-V's values with no outer waters were 9.3 powers of ten off on average (185% of their mean size), with a mean error of +9.3.", "log₁₀ K of exchange": {"ωB97M-V": -7.0, "PBE0-D3(BJ)": -7.1, "r²SCAN-D4": -6.5, "LC-ωPBE-D3(BJ)": -6.8, "CCSD(T)": -7.7}, "agreement": "The 5 methods agree in sign, and span 1.2, or 17% of ωB97M-V's value. They share the structures and the model of the water, whose errors aren't in that spread.", "in_another_continuum": {"ωB97M-V in C-PCM": -7.5}}], "free_energy's_parts_kJ_per_mol": {"ωB97M-V energy in a vacuum": -12.2, "ωB97M-V SMD solvation": 1.2, "B3LYP-D4 nuclear motion, with spin and symmetry": 51.0, "total with no outer waters": 40.0, "ωB97M-V change to the model with outer waters": -43.8, "total with 12 outer waters": -3.8}, "species": [{"species": "[B(C₂H₃O₂)(OH)₂]", "spin": "singlet", "coordination_number": 3, "shape": "trigonal planar", "bonds_to_the_centre": [{"donor": "carboxyl O of C₂H₃O₂", "B3LYP-D4_lengths_Å": [1.412], "ωB97M-V_bond_orders": [0.83]}, {"donor": "OH", "B3LYP-D4_lengths_Å": [1.355, 1.358], "ωB97M-V_bond_orders": [1.05, 1.04]}], "ωB97M-V_charges_e": {"B": 1.01, "C₂H₃O₂": -0.37, "OH, on average": -0.32}, "most_positive_proton": {"on": "O", "ωB97M-V_charge_e": 0.427, "B3LYP-D4_bond_length_Å": 0.97}, "ωB97M-V_levels_eV": {"highest filled": -10.971, "lowest empty": 0.664}, "ωB97M-V_dipole_D": 5.7, "ωB97M-V_SMD_solvation_energy_kJ_per_mol": -41.2, "CCSD_T1_diagnostic": 0.0139, "B3LYP-D4_zero_point_energy_kJ_per_mol": 222.4, "symmetry_number": 2, "searched": {"relaxations by the learned potential": 176, "constitutions ranked by DFT": 8, "forms that DFT began to relax": 9}, "other_forms": [{"form": "[B(C₂H₃O₂)(OH)₂(H₂O)]", "spin": "singlet", "shape": "tetrahedral", "donors": {"carboxyl O of C₂H₃O₂": 1, "H₂O": 1, "OH": 2}, "free_energy_above_it_with_no_outer_waters_kJ_per_mol": {"ωB97M-V": 27.8, "PBE0-D3(BJ)": 26.7, "r²SCAN-D4": 23.8, "LC-ωPBE-D3(BJ)": 26.0}}], "its_clusters_with_outer_waters": [{"hydrogen_bonds_given_to_the_outer_waters": 1, "hydrogen_bonds_taken_from_them": 3, "ωB97M-V_charge_on_them_e": 0.0, "B3LYP-D4_bonds_to_the_centre_Å": {"carboxyl O of C₂H₃O₂": [1.419], "OH": [1.35, 1.364]}, "ωB97M-V_chemical_potential_less_that_with_no_outer_waters_kJ_per_mol": 15.8}]}, {"species": "C₂H₄O₂", "spin": "singlet", "the_ligands'_movable_protons_are_on": {"carboxyl O": 1}, "most_positive_proton": {"on": "O", "ωB97M-V_charge_e": 0.427, "B3LYP-D4_bond_length_Å": 0.976}, "ωB97M-V_most_negative_donor's_charge_e": -0.61, "ωB97M-V_levels_eV": {"highest filled": -10.77, "lowest empty": 0.988}, "ωB97M-V_dipole_D": 2.73, "ωB97M-V_SMD_solvation_energy_kJ_per_mol": -27.4, "CCSD_T1_diagnostic": 0.0145, "B3LYP-D4_zero_point_energy_kJ_per_mol": 159.4, "symmetry_number": 1, "searched": {"relaxations by the learned potential": 132, "constitutions ranked by DFT": 1, "forms that DFT began to relax": 3}, "its_clusters_with_outer_waters": [{"hydrogen_bonds_given_to_the_outer_waters": 1, "hydrogen_bonds_taken_from_them": 2, "ωB97M-V_charge_on_them_e": 0.03, "ωB97M-V_chemical_potential_less_that_with_no_outer_waters_kJ_per_mol": 9.3}, {"hydrogen_bonds_given_to_the_outer_waters": 1, "hydrogen_bonds_taken_from_them": 3, "ωB97M-V_charge_on_them_e": -0.03, "ωB97M-V_chemical_potential_less_that_with_no_outer_waters_kJ_per_mol": 13.1}, {"hydrogen_bonds_given_to_the_outer_waters": 1, "hydrogen_bonds_taken_from_them": 2, "ωB97M-V_charge_on_them_e": 0.03, "ωB97M-V_chemical_potential_less_that_with_no_outer_waters_kJ_per_mol": 9.5}]}, {"species": "[B(C₂H₃O₂)₂(OH)(H₂O)]", "spin": "singlet", "coordination_number": 4, "shape": "tetrahedral", "bonds_to_the_centre": [{"donor": "carboxyl O of C₂H₃O₂", "B3LYP-D4_lengths_Å": [1.473, 1.479], "ωB97M-V_bond_orders": [0.72, 0.73]}, {"donor": "OH", "B3LYP-D4_lengths_Å": [1.399], "ωB97M-V_bond_orders": [0.94]}, {"donor": "H₂O", "B3LYP-D4_lengths_Å": [1.583], "ωB97M-V_bond_orders": [0.56]}], "ωB97M-V_charges_e": {"B": 0.93, "C₂H₃O₂, on average": -0.41, "H₂O": 0.27, "OH": -0.38}, "most_positive_proton": {"on": "O", "ωB97M-V_charge_e": 0.455, "B3LYP-D4_bond_length_Å": 0.975}, "ωB97M-V_levels_eV": {"highest filled": -10.603, "lowest empty": 0.714}, "ωB97M-V_dipole_D": 3.83, "ωB97M-V_SMD_solvation_energy_kJ_per_mol": -67.4, "CCSD_T1_diagnostic": 0.0142, "B3LYP-D4_zero_point_energy_kJ_per_mol": 387.8, "symmetry_number": 1, "searched": {"relaxations by the learned potential": 220, "constitutions ranked by DFT": 9, "forms that DFT began to relax": 9}, "other_forms": [{"form": "[B(C₂H₃O₂)(C₂H₄O₂)(OH)₂]", "spin": "singlet", "shape": "tetrahedral", "donors": {"carboxyl O of C₂H₃O₂": 1, "carboxyl O of C₂H₄O₂": 1, "OH": 2}, "the_ligands'_movable_protons_are_on": {"carboxyl O": 1}, "free_energy_above_it_with_no_outer_waters_kJ_per_mol": {"ωB97M-V": -4.6, "PBE0-D3(BJ)": -5.9, "r²SCAN-D4": -6.8, "LC-ωPBE-D3(BJ)": -4.5}}, {"form": "[B(C₂H₃O₂)₂(OH)]", "spin": "singlet", "shape": "trigonal planar", "donors": {"carboxyl O of C₂H₃O₂": 2, "OH": 1}, "free_energy_above_it_with_no_outer_waters_kJ_per_mol": {"ωB97M-V": 6.7, "PBE0-D3(BJ)": 8.8, "r²SCAN-D4": 11.7, "LC-ωPBE-D3(BJ)": 10.3}}], "B3LYP-D4_harmonic_wavenumbers_cm⁻¹": "45 46 50 77 92 107 166 222 295 321 329 339 436 460 467 479 521 608 617 621 642 699 803 836 894 960 966 1023 1038 1046 1049 1053 1121 1237 1300 1328 1380 1400 1408 1412 1419 1422 1572 1663 1700 2964 3049 3050 3130 3132 3176 3181 3728 3756", "B3LYP-D4_atoms_Å": "B 0.000 0.000 0.000; O 0.472 -0.112 1.390; C 1.246 -1.107 1.808; C 1.643 -0.987 3.250; O 1.589 -2.029 1.075; H 2.180 -0.037 3.402; H 0.738 -0.953 3.875; H 2.276 -1.830 3.548; O -1.021 1.070 -0.018; C -0.762 2.362 0.010; C -1.961 3.228 0.229; O 0.381 2.812 -0.141; H -2.380 3.009 1.224; H -2.734 2.978 -0.513; H -1.692 4.288 0.160; O 1.266 0.534 -0.785; O -0.513 -1.145 -0.618; H 0.042 -1.915 -0.411; H 1.217 0.357 -1.743; H 1.247 1.539 -0.651", "forms_compared_with_outer_waters": {"about": "Each is from its own search, and as DFT left it. Their free energies are by ωB97M-V and the learned potential's vibrations, and are unsure by about 10 kJ/mol. ", "forms": [{"form": "[B(C₂H₃O₂)₂(OH)(H₂O)]", "spin": "singlet", "shape": "tetrahedral", "donors": {"carboxyl O of C₂H₃O₂": 2, "H₂O": 1, "OH": 1}, "free_energy_kJ_per_mol": 0}, {"form": "[B(C₂H₃O₂)(C₂H₄O₂)(OH)₂]", "spin": "singlet", "shape": "tetrahedral", "donors": {"carboxyl O of C₂H₃O₂": 1, "carboxyl O of C₂H₄O₂": 1, "OH": 2}, "the_ligands'_movable_protons_are_on": {"carboxyl O": 1}, "free_energy_kJ_per_mol": 11}]}, "its_clusters_with_outer_waters": [{"hydrogen_bonds_given_to_the_outer_waters": 2, "hydrogen_bonds_taken_from_them": 4, "ωB97M-V_charge_on_them_e": 0.07, "B3LYP-D4_bonds_to_the_centre_Å": {"carboxyl O of C₂H₃O₂": [1.474, 1.494], "OH": [1.434], "H₂O": [1.501]}, "ωB97M-V_chemical_potential_less_that_with_no_outer_waters_kJ_per_mol": -17.4}], "the_first_cluster's_B3LYP-D4_atoms_Å": "B 0.000 0.000 0.000; O 0.801 0.220 1.242; C 1.898 -0.462 1.485; C 2.713 0.039 2.637; O 2.240 -1.422 0.788; H 3.307 -0.776 3.070; H 3.403 0.804 2.244; H 2.079 0.514 3.397; O -1.277 0.721 0.147; C -1.423 2.019 0.322; C -2.861 2.449 0.391; O -0.481 2.803 0.416; H -3.361 1.914 1.214; H -3.372 2.163 -0.541; H -2.936 3.531 0.545; O 0.782 0.556 -1.155; O -0.350 -1.369 -0.244; H 0.438 -1.927 -0.124; H 1.070 -0.121 -1.882; H 1.583 1.186 -0.977; O 2.047 3.330 1.450; H 2.108 4.297 1.452; H 1.121 3.135 1.191; O 5.026 -0.069 -3.711; H 5.129 0.361 -2.832; H 4.711 -0.972 -3.472; O 7.202 2.241 0.038; H 7.248 2.182 1.006; H 8.071 1.933 -0.264; O 2.124 3.160 -3.334; H 2.348 2.869 -2.418; H 1.187 3.404 -3.296; O 2.761 2.104 -0.863; H 2.671 2.595 -0.010; H 3.639 1.633 -0.863; O 2.563 0.757 -4.692; H 3.479 0.532 -4.397; H 2.371 1.622 -4.261; O 3.895 -2.447 -2.740; H 4.203 -2.307 -1.818; H 2.994 -2.056 -2.769; O 4.755 -1.767 -0.141; H 3.903 -1.727 0.355; H 5.371 -2.268 0.414; O -1.056 -2.092 -2.854; H -0.947 -1.815 -1.915; H -1.783 -1.549 -3.195; O 1.479 -1.035 -3.002; H 0.610 -1.434 -3.239; H 1.762 -0.415 -3.729; O 5.101 0.814 -1.046; H 5.868 1.281 -0.638; H 5.071 -0.085 -0.643; O -2.547 -2.336 1.164; H -1.772 -1.984 0.671; H -3.231 -1.659 1.052"}], "run_times": ["a search by a learned potential (OrbMol-v2, with a cheap continuum), with single points and forces by B3LYP-D4 in C-PCM water in PySCF (15 atoms): 224 s on 8 vCPUs (AMD EPYC).", "relaxation of the likeliest forms by B3LYP-D4 in C-PCM water, in PySCF, 3 runs (3 to 15 atoms): 17 to 346 s each on 4 vCPUs (AMD EPYC, Intel Xeon).", "a search by a learned potential (OrbMol-v2, with a cheap continuum), with single points by B3LYP-D4 in C-PCM water in PySCF, 2 runs (3 to 8 atoms): 18 to 58 s each on 8 vCPUs (AMD EPYC).", "vibrations by B3LYP-D4 in C-PCM water, in PySCF, 4 runs (3 to 15 atoms): 5 to 341 s each on 4 vCPUs (AMD EPYC).", "def2-TZVPD single points in PySCF, in four functionals in SMD water, and in ωB97M-V also in C-PCM and a vacuum, 11 runs (3 to 20 atoms): 11 to 504 s each on 4 vCPUs (AMD EPYC, Intel Xeon).", "a search for forms with more bound waters by a learned potential (OrbMol-v2, with a cheap continuum), with single points by B3LYP-D4 in C-PCM water in PySCF (15 atoms): 34 s on 8 vCPUs (AMD EPYC).", "a search of outer waters by a learned potential (OrbMol-v2, with a cheap continuum), 6 runs (44 to 56 atoms): 580 to 1,233 s each on 32 vCPUs (AMD EPYC).", "relaxation with outer waters by B3LYP-D4 in C-PCM water, in PySCF, 6 runs (44 to 56 atoms): 288 to 1,902 s each on 16 vCPUs (AMD EPYC, Intel Xeon).", "vibrations with outer waters by B3LYP-D4 in C-PCM water, in PySCF, 6 runs (44 to 56 atoms): 1,165 to 2,182 s each on 32 vCPUs (AMD EPYC, Intel Xeon).", "def2-TZVPD single points in PySCF, in three functionals in SMD water (48 atoms): 930 s on 16 vCPUs (AMD EPYC).", "def2-TZVPD single points in PySCF, in three functionals in SMD water, 3 runs (44 atoms): 1,020 to 1,484 s each on 8 vCPUs (AMD EPYC, Intel Xeon).", "a search by a learned potential (OrbMol-v2, with a cheap continuum), with single points and forces by B3LYP-D4 in C-PCM water in PySCF (23 atoms): 410 s on 16 vCPUs (AMD EPYC).", "relaxation of the likeliest forms by B3LYP-D4 in C-PCM water, in PySCF (23 atoms): 420 s on 8 vCPUs (AMD EPYC).", "vibrations by B3LYP-D4 in C-PCM water, in PySCF, 3 runs (17 to 20 atoms): 188 to 293 s each on 16 vCPUs (AMD EPYC, Intel Xeon).", "def2-TZVPD single points in PySCF, in three functionals in SMD water, 2 runs (56 atoms): 668 to 746 s each on 32 vCPUs (AMD EPYC)."]}